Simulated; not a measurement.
{"formula": "Cs3Rh2F9", "space_group": "P6_3/mmc", "property": "orbital make-up of the electronic states", "method": {"name": "r²SCAN, with Löwdin's projections of the states", "program": "our DFT code", "known_error": "In our tests on 61 crystals, our DFT code and VASP agreed within 0.05 eV on a centre and 1 point on a share nine times in ten, but another choice of orbitals often changes a share by 10 to 60% of itself, and typically moves a centre by 0.1 eV, or by 0.3 for an early metal's d and 0.7 for a metal's p."}, "notes": ["Our DFT code projects the states on free atoms' orbitals, made orthogonal by Löwdin's method, and our own script averages over energy, so counts and shares are approximate.", "A shell's centre is the mean energy of the middle 80% of its filled states, over all its element's atoms, and its marks are the means around their 10% and 90% points. Its count includes its share of the bonds, so a formally empty shell has one too.", "What a shell has below the lowest energy that is counted, as in the 2s bands of N, O and F, is left out, so its count can be short.", "Energies are from the valence-band top, and states are counted down to −12 eV, or −17 for Cs 5p. A shell may have gaps between its marks, so its centre is a mean and needn't be a level. Weight in a distant band can pull a mark far out, and the centre too.", "The shares of the highest filled and the lowest empty state are means over any states that are degenerate with them. Those within 0.3 eV can differ, since a flatter band nearby can outweigh that state.", "The rest of the states lies in shells that aren't named, such as most elements' outer s, or in no orbital, as between the atoms. Most metals' empty p shells aren't projected on, so their neighbours' counts and shares take in part of that weight.", "The empty d shell of Cs isn't projected on, so the other atoms' shares take in part of that weight.", "These states are calculated without spin–orbit coupling, which would split Cs 5p.", "The remaining notes are on the crystal's structure and ground state.", "In our tests on compounds of Rh, Ir, Pd, Pt or Au with oxygen or a halogen, the gap in r²SCAN was typically 30 to 50% narrower than HSE06's, which may itself be too wide."], "structure": {"cell": {"a": 6.289, "c": 16.169}, "sites": [["Cs", "2b", 0, 0, 0.25], ["Cs", "4f", "1/3", "2/3", 0.0719], ["Rh", "4f", "1/3", "2/3", 0.6646], ["F", "6h", 0.525, 0.05, 0.25], ["F", "12k", 0.1885, 0.377, 0.5954]], "relaxed_in": "r²SCAN", "starting_structure": "a calculated one from the Alexandria database"}, "values": {"filled_shells": {"Cs 5p": {"electrons_per_atom": 6.0, "centre_eV": -6.81, "lower_mark_eV": -7.3, "upper_mark_eV": -5.4}, "Rh 4d": {"electrons_per_atom": 7.1, "centre_eV": -2.18, "lower_mark_eV": -6.3, "upper_mark_eV": -0.1}, "F 2p": {"electrons_per_atom": 5.6, "centre_eV": -4.26, "lower_mark_eV": -6.3, "upper_mark_eV": -2.3}}, "shares_within_0.3_eV_of_the_valence_band_top_percent": {"Rh 4d": 72, "F 2p": 27, "the rest": 1}, "shares_within_0.3_eV_of_the_conduction_band_bottom_percent": {"Rh 4d": 65, "F 2p": 30, "the rest": 5}, "shares_of_the_highest_filled_state_percent": {"Rh 4d": 77, "F 2p": 22, "the rest": 1}, "shares_of_the_lowest_empty_state_percent": {"Rh 4d": 66, "F 2p": 28, "the rest": 6}}, "ground_state": {"method": "r²SCAN", "program": "our DFT code", "energy_above_hull_meV_per_atom": 12, "magnetic_order": "none"}, "notes_on_the_results": {"notes": ["The highest energy at which Cs 5p holds most of the states is −6.40 eV, and the next band begins 0.15 eV above that."]}, "run_times": {"this_property": ["Our DFT code, r²SCAN single point with density of states (28 atoms, 75 k-points, 400-point k-mesh for the density of states): 41 s on 16 vCPUs (Intel Xeon)."]}}